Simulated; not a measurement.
{"formula": "Cu2HfTe3", "space_group": "P2_1/m", "property": "relaxed structure and formation energy", "method": {"name": "r²SCAN+rVV10", "program": "dft", "known_error": "On layered crystals in our tests, it missed measured formation enthalpies by 0.08 eV per atom and volumes by 1.9% on average. Its competing phases and elements may have used any of our builds. Put on one zero, their energies agreed within 0.13 meV per atom in nine of ten, but about one magnetic run in fifty ended in another state."}, "notes": ["A learned potential took the relaxation's first steps, and DFT finished it. No distortion of lower symmetry was looked for, except any that an order of spins or orbitals brings, so the crystal may be unstable against one.", "The values with spin–orbit coupling rest on a further run, with no atom moved. All the others leave it out.", "The hull is built from a list of measured and predicted phases of these elements, in the same method. Most of those were relaxed by a learned potential and then loosely by DFT, which in a few left the potential's cell as it was.", "In our tests the cohesive energies of 22 transition metals missed by 0.4 eV per atom on average, and a compound carries its elements' errors in proportion.", "A label such as Cu1 counts that element's sites, in the structure's order.", "The formation energy is relative to fcc Cu, hcp Hf and trigonal Te.", "r²SCAN+rVV10 puts Cu's and Ag's filled d levels too high, so such a compound's gap is typically 0.6 to 1.1 eV too narrow, and can close."], "caution": "Some of these results are doubtful; see the notes after them.", "structure": {"cell": {"a": 7.625, "b": 3.962, "c": 10.569, "beta": 105.32}, "sites": [["Cu", "2e", 0.0422, 0.25, 0.4316], ["Cu", "2e", 0.5823, 0.25, 0.0865], ["Hf", "2e", 0.2322, 0.25, 0.7061], ["Te", "2e", 0.5893, 0.25, 0.8372], ["Te", "2e", 0.7238, 0.25, 0.4936], ["Te", "2e", 0.9391, 0.25, 0.1727]], "relaxed_in": "r²SCAN+rVV10", "before_relaxation": {"source": "a calculated one from the Alexandria database", "space_group": "P2_1/m", "cell": {"a": 8.024, "b": 3.991, "c": 11.025, "beta": 108.47}, "sites": [["Cu", "2e", 0.0387, 0.25, 0.4346], ["Cu", "2e", 0.5815, 0.25, 0.0871], ["Hf", "2e", 0.2339, 0.25, 0.7059], ["Te", "2e", 0.5837, 0.25, 0.8434], ["Te", "2e", 0.7296, 0.25, 0.4869], ["Te", "2e", 0.9295, 0.25, 0.181]]}}, "values": {"formation_energy_eV_per_atom": -0.527, "energy_above_hull_meV_per_atom": 19, "cohesive_energy_eV_per_atom": 4.27, "band_gap_eV": 0.09, "gap_is_direct": false, "least_direct_gap_eV": 0.14, "density_g_per_cm3": 7.42, "volume_Å3_per_atom": 25.66, "magnetic_order": "none", "formation_energy_with_spin_orbit_eV_per_atom": -0.521, "band_gap_with_spin_orbit_eV": 0.08, "least_direct_gap_with_spin_orbit_eV": 0.16, "dimensions_of_bonding": 2, "is_polar": false, "nearest_neighbours_Å": {"Cu–Te": 2.62, "Cu–Cu": 2.63, "Hf–Te": 2.71}, "neighbours": {"Cu1": "2 Cu at 2.63 Å, 4 Te (3 at 2.64 and 1 at 2.68 Å) and 3 Hf (1 at 2.88 and 2 at 2.97 Å) [CuTe₄ tetrahedron, angles 97 to 121°]", "Cu2": "4 Te (2 at 2.62, 1 at 2.63 and 1 at 2.65 Å), 2 Cu at 2.76 Å and 2 Hf at 3.02 Å [CuTe₄ tetrahedron, angles 93 to 117°]", "Hf": "5 Te (1 at 2.71, 2 at 2.86 and 2 at 2.98 Å) and 5 Cu (1 at 2.88, 2 at 2.97 and 2 at 3.02 Å) [1 more Te at 3.93 Å]", "Te1": "3 Cu (2 at 2.62 and 1 at 2.65 Å) and 1 Hf at 2.71 Å", "Te2": "3 Cu (2 at 2.64 and 1 at 2.68 Å) and 2 Hf at 2.98 Å", "Te3": "2 Cu at 2.63 and 2.64 Å and 2 Hf at 2.86 Å"}, "shortest_distances_of_other_pairs_Å": {"Hf–Hf": 3.96}, "lowest_mixture_of_other_formulas": [{"formula": "HfTe2", "space_group": "P-3m1", "share_of_atoms": 0.5, "formation_energy_eV_per_atom": -0.981, "structure_is_from": "the Materials Project"}, {"formula": "Cu7Te4", "space_group": "P-3m1", "share_of_atoms": 0.458, "formation_energy_eV_per_atom": -0.071, "structure_is_from": "OQMD"}, {"formula": "Cu", "share_of_atoms": 0.042}], "energy_above_that_mixture_meV_per_atom": -4}, "measured": ["Measured on HfCu2Te3 (C2/m): volume 24.42 Å³/atom (diffraction)."], "notes_on_the_results": {"notes": ["With a gap as narrow as this crystal's, r²SCAN+rVV10 can put the wrong valley lowest, as it does in Ge.", "Through its 4 Te, Cu1 shares edges with 2 Cu and 3 Hf, and corners with 3 Cu (Cu–Te–Cu 97 to 111°) and 2 Hf. Through its 4 Te, Cu2 shares edges with 2 Cu and 2 Hf, and corners with 3 Cu (Cu–Te–Cu 98 to 111°) and 1 Hf. Through its 5 Te, Hf shares edges with 5 Cu and 2 Hf, and corners with 3 Cu.", "The strongest bonds, judged by their lengths, form layers, and the shortest contact between those is Te–Te at 3.98 Å.", "The crystal lies 19 meV per atom above another structure of this formula, a measured one (COD 1540222) in space group C2/m. That structure has a formation energy of −0.547 eV per atom and 24.6 Å³ per atom, and is listed with 12 atoms in its primitive cell. On its own mesh of k-points, that structure's gap is 0.1 eV in r²SCAN+rVV10 (a full calculation, which looks between those k-points, may find it up to 1 eV narrower, or closed).", "No lower state came from starting with parallel spins.", "The band gap is indirect, from Γ to the zone-boundary point k = (0, 0, 0.5). The least direct gap lies at a point near k = (0.24, 0, −0.4). Here k is in the reciprocal axes of the conventional cell.", "Spin–orbit coupling changes the gap by at most a third, and on average narrows the direct gaps by under a third of the least one, so the bands are taken not to be inverted by it."]}, "run_times": {"relaxation_and_ground_state": ["The learned potential PET-MAD, first guess at the structure, which DFT may not use (12 atoms): 10 s on 4 vCPUs (AMD EPYC).", "r²SCAN+rVV10 single point, 2 runs (12 atoms): 27 s (100 k-points) and 41 s (30 k-points, spin-polarised) on 4 vCPUs (Intel Xeon).", "r²SCAN+rVV10 single point, 4 runs (12 atoms): from 7 s (120 k-points, light settings) to 11 s (144 k-points) on 16 vCPUs (AMD EPYC), summing to 36 s.", "r²SCAN+rVV10 relaxation, 2 runs (12 atoms): 26 s (320 k-points, 4 steps) and 32 s (60 k-points, 10 steps) on 16 vCPUs.", "r²SCAN+rVV10 single point with band energies, 2 runs (12 atoms, 140 k-points): 10 s (bands at 44 k-points) and 17 s (bands at 234 k-points) on 16 vCPUs (AMD EPYC).", "r²SCAN+rVV10+SOC single point with band energies, 2 runs (12 atoms, 100 k-points): 19 s (bands at 11 k-points) and 30 s (with a search for the band edges over many further k-points) on 16 vCPUs (AMD EPYC).", "Together these used 51 vCPU-minutes."]}}